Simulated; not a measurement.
{"formula": "GaP", "space_group": "F-43m", "property": "the elastic constants, and the bulk, shear and Young's moduli", "method": {"name": "small strains, starting from the crystal as relaxed in SCAN", "program": "VASP 6.6.1", "run_in": "SCAN", "as_run": ["VASP strained the relaxed crystal, in SCAN."], "in_general": "The cell is strained slightly along each independent direction, its atoms are relaxed, and the elastic constants are read from the stresses, in the ground state's own method and magnetic order. The moduli are Hill's means for a dense polycrystal at 0 K. They say how a perfect crystal gives at first, and nothing of when it yields or breaks. Our DFT code, VASP or ABINIT gives the forces and stresses, and our own scripts fit the constants to them. Outside our DFT code they also relax the atoms, and they correct VASP's stress for its cutoff."}, "notes": ["VASP strained the relaxed crystal, in SCAN."], "values": {"bulk_modulus_in_GPa": 90, "shear_modulus_in_GPa": 56, "Young's_modulus_in_GPa": 139}, "structure": {"cell": {"a": 5.444}, "sites": [["Ga", "4a", 0, 0, 0], ["P", "4c", 0.25, 0.25, 0.25]], "relaxed_in": "SCAN", "starting_structure": "a measured one from the Crystallography Open Database"}, "notes_on_the_results": {"notes": ["Elastic constants in GPa (atoms relaxed under strains of about 1%): C₁₁ = 145, C₁₂ = 62.4, C₄₄ = 68.3.", "A polycrystal, by Hill's mean: bulk modulus 89.9 GPa, shear modulus 55.8 GPa, Young's modulus 139 GPa, Poisson's ratio 0.24."]}, "run_times": {"this_calculation": ["The learned potential PET-OMat, finite-difference Hessian to precondition DFT's relaxation, 2 runs (2 atoms): 9 to 10 s each on 4 vCPUs (AMD EPYC).", "VASP, SCAN relaxation in a fixed cell for the elastic constants, 2 runs (2 atoms, 432 k-points, 3 steps): 4.2 to 9.3 min each on 4 vCPUs (AMD EPYC).", "Together these used 55 vCPU-minutes."]}}